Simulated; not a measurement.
{"formula": "CuInS2", "space_group": "Pna2_1", "property": "band gap under pressure", "method": {"name": "r²SCAN, from cells of slightly less and more volume with the shape and atoms relaxed, at 0 K", "program": "dft", "known_error": "In our tests of r²SCAN on nine mostly stiff crystals without moments, the gap's dE/d ln V was on average 1.0 eV from the measured one and its dE/dP 7 meV per GPa, though a soft crystal's error per GPa can be many times that."}, "notes": ["The remaining notes are on the crystal's structure and ground state.", "r²SCAN puts Cu's and Ag's filled d levels too high, so such a compound's gap is typically 0.6 to 1.1 eV too narrow, and can close."], "structure": {"cell": {"a": 6.769, "b": 7.797, "c": 6.432}, "sites": [["Cu", "4a", 0.0839, 0.1255, 0], ["In", "4a", 0.0869, 0.624, 0.002], ["S", "4a", 0.0714, 0.1117, 0.6425], ["S", "4a", 0.0925, 0.6389, 0.6143]], "relaxed_in": "r²SCAN", "starting_structure": "a calculated one from the Open Quantum Materials Database"}, "values": {"gap_slope_with_pressure_meV_per_GPa": 38.3, "gap_slope_with_log_volume_eV": -2.79, "least_direct_gap_slope_with_log_volume_eV": -2.79, "hydrostatic_bulk_modulus_GPa": 72.7}, "measured": ["Measured on CuInS2 (I-42d): bulk modulus 75 GPa."], "ground_state": {"method": "r²SCAN", "program": "dft", "energy_above_hull_meV_per_atom": 0, "band_gap_eV": 0.4, "magnetic_order": "none"}, "notes_on_the_results": {"notes": ["With 1% less and more volume (steps of 0.01 in ln V), and the shape and atoms relaxed, the pressure changes by +0.74 and −0.71 GPa, which is a bulk modulus of 72.7 GPa. Each 1% of volume changes a by 0.34%, b by 0.36% and c by 0.30%.", "The r²SCAN gap changes by +28 meV when squeezed and by −28 meV when stretched, so dE/d ln V is −2.79 eV and dE/dP is 38.3 meV per GPa.", "The gap stays direct, so the least direct gap has nearly the same slope."]}, "run_times": {"this_property": ["r²SCAN relaxation in a fixed cell, 6 runs (16 atoms, 120 k-points): from 16 s (1 step) to 33 s (4 steps) on 16 vCPUs (AMD EPYC), summing to 2.5 min.", "r²SCAN single point with band energies, 3 runs (16 atoms, 72 k-points): from 16 s (bands at 46 k-points) to 23 s (bands at 47 k-points) on 16 vCPUs (AMD EPYC), summing to 56 s.", "Together these used 56 vCPU-minutes."]}}